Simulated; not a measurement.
{"material": "amorphous B₀.₆Ta₀.₄O₁.₉ on monolayer MoSe₂", "family": "amorphous insulators on monolayer channels", "design": {"channel": "MoSe2", "host": "B", "guest": "Ta", "share": 0.4, "nitrogen": 0}, "what": "one periodic stack of amorphous B₀.₆Ta₀.₄O₁.₉ and monolayer MoSe₂, with two interfaces", "formula": "Mo12Ta18B28H8O91Se24", "method": "A stack is periodic, with one perfect trigonal prismatic sheet of 12 formula units between the two faces of a film of the insulator. The film was melted and quenched alone by the learned potential PET-MAD, with every mass set to 25 u, and four hydrogens on each face, which extra anions balance (two H₂O in an oxide). Restraints kept it within 21 Å, the anions apart, and each hydrogen on an anion near its face. That potential, with D3's dispersion, laid the sheet on the film and set the stack's height. Then r²SCAN+rVV10 relaxed its atoms for up to about eight steps at Γ, and r²SCAN at one other k-point lined up the sheet and the film's middle by the potentials at their atoms. The insulator's edges are medians over 6 cells of the glass alone, which PET-MAD quenched and r²SCAN relaxed. They are from PBE0 with 1/ε∞ of exact exchange, in one snapshot of PET-MAD's zero-point and 300 K vibrations. The sheet is cut from the 2H crystal, as r²SCAN+rVV10 relaxes that. Its edges are the free sheet's in HSE06, each moved as spin–orbit coupling moves r²SCAN's. The code is our DFT code, but for the crystal, the spin–orbit shifts and the glass's ε∞, which are VASP's.", "check_against_measurements": {"summary": "This method failed its check, against 20 barriers for holes by photoemission on MoS₂ and WS₂ of one or more layers. A change of insulator was 1.31 eV off (root mean square), where 0.5 was allowed and predicting no change gives 1.28. The values were 1.0 eV off, and the worst, one each of TiO₂ and ZnO, 2.5 eV. Three changes of channel on silica were 0.95 eV off, against 0.57. Six conduction edges by internal photoemission were from 0.4 eV too low to 1.4 eV too high. These figures are from before hydrogen was tethered to the anions in the melt. The channel's gap, which the barrier for electrons subtracts, is unchecked, as are the density, the permittivity and the bonds.", "properties": {}}, "caveats": ["The barriers rest on the dipoles of the film's faces, which the potential and the assumed amount of hydrogen set, and the standard errors leave that out. The potential feels no long-range field, and nothing keeps a film unpolarised. So a stack's barriers are for the film's middle, between faces whose own can differ by 2 eV. An insulator that is grown on a sheet may meet it quite differently, and its screening of the sheet's gap isn't included.", "A stack has a gap if r²SCAN gives it over 0.3 eV at its one k-point. The others are averaged in, and the mean is unsound if they are the majority.", "By our own rule, a cell is partly crystallised if its cations' strongest Bragg peak is over half a perfect crystal's. Glassy ones have 0.15 to 0.4 of it, and some lie between.", "The hybrid's gaps of these glasses can miss those of real films by about 2 eV either way. Silica's is 9.9 eV against a measured 8.9 (Afanas'ev and Stesmans, 2000).", "The quick quench leaves defects in some films, such as molecules of water, or silicon with under four anions."], "this_stack": {"electron_barrier_ev": 1.135, "hole_barrier_ev": 3.838, "r2scan_gap_at_one_k_point_ev": 1.835}, "mean_of_all_stacks": {"electron_barrier_ev": 1.151, "hole_barrier_ev": 3.82, "percent_with_a_gap": 100.0}, "partly_crystallised": false, "strongest_bragg_peak_of_the_cations": 0.201, "closest_pair_across_without_hydrogen": {"atoms": "Se–O", "angstrom": 3.19}, "hydrogens_on_no_anion": 0, "quench_ps": 15.0, "structure_from_learned_potential": {"lattice_angstrom": [[11.46, 0.0, 0.0], [-5.73, 9.924, 0.0], [0.0, 0.0, 26.712]], "sites_fractional": [["Mo", 0.1621, 0.6802, 0.0755], ["Se", 0.8285, 0.3477, 0.0138], ["Se", 0.8294, 0.3467, 0.1379], ["Mo", 0.3296, 0.0158, 0.0762], ["Se", 0.9953, 0.6811, 0.0143], ["Se", 0.9966, 0.6801, 0.1384], ["Mo", 0.1624, 0.1818, 0.0769], ["Se", 0.8297, 0.8463, 0.0145], ["Se", 0.8286, 0.848, 0.1387], ["Mo", 0.3294, 0.5143, 0.0758], ["Se", 0.9965, 0.1801, 0.0138], ["Se", 0.9941, 0.1803, 0.1377], ["Mo", 0.4966, 0.8474, 0.0754], ["Se", 0.1625, 0.5139, 0.0135], ["Se", 0.1615, 0.5127, 0.137], ["Mo", 0.4958, 0.348, 0.0765], ["Se", 0.1618, 0.0153, 0.0159], ["Se", 0.163, 0.0152, 0.1389], ["Mo", 0.6626, 0.6809, 0.0764], ["Se", 0.3292, 0.3467, 0.0144], ["Se", 0.3291, 0.3491, 0.1385], ["Mo", 0.8291, 0.0136, 0.0757], ["Se", 0.4968, 0.6805, 0.0138], ["Se", 0.4952, 0.6813, 0.1378], ["Mo", 0.6622, 0.1807, 0.076], ["Se", 0.3289, 0.8485, 0.0137], ["Se", 0.3302, 0.8483, 0.1366], ["Mo", 0.8295, 0.5142, 0.0764], ["Se", 0.4958, 0.1821, 0.0142], ["Se", 0.4963, 0.1816, 0.1382], ["Mo", 0.9956, 0.8472, 0.077], ["Se", 0.6629, 0.5143, 0.0146], ["Se", 0.6628, 0.5146, 0.1382], ["Mo", 0.9953, 0.3466, 0.0755], ["Se", 0.6628, 0.0146, 0.0135], ["Se", 0.6627, 0.0137, 0.1374], ["O", 0.5357, 0.6652, 0.7043], ["Ta", 0.9606, 0.2987, 0.3779], ["O", 0.6045, 0.2073, 0.4787], ["O", 0.1751, 0.9741, 0.9081], ["B", 0.9672, 0.6461, 0.5299], ["Ta", 0.546, 0.5432, 0.5053], ["B", 0.9338, 0.5219, 0.7758], ["O", 0.313, 0.4313, 0.6645], ["O", 0.4891, 0.0711, 0.7239], ["B", 0.5167, 0.1012, 0.8699], ["O", 0.0968, 0.7413, 0.3563], ["O", 0.4992, 0.3474, 0.359], ["Ta", 0.8047, 0.755, 0.3483], ["O", 0.2374, 0.3323, 0.7584], ["B", 0.8127, 0.7013, 0.5739], ["B", 0.784, 0.3136, 0.6685], ["O", 0.2162, 0.8725, 0.7182], ["O", 0.9941, 0.1946, 0.5397], ["O", 0.8581, 0.6992, 0.4072], ["B", 0.5648, 0.7945, 0.6974], ["O", 0.101, 0.0459, 0.6998], ["B", 0.5378, 0.1237, 0.2712], ["O", 0.3421, 0.6234, 0.3977], ["O", 0.5301, 0.3752, 0.4822], ["O", 0.2448, 0.9352, 0.8327], ["O", 0.8096, 0.2351, 0.4205], ["O", 0.6957, 0.6441, 0.5473], ["O", 0.0388, 0.2198, 0.4236], ["B", 0.1487, 0.849, 0.3886], ["O", 0.0318, 0.5292, 0.7452], ["O", 0.3008, 0.7451, 0.5719], ["Ta", 0.15, 0.1447, 0.761], ["B", 0.3393, 0.676, 0.7714], ["O", 0.0625, 0.6405, 0.2783], ["Ta", 0.3489, 0.9602, 0.7691], ["Ta", 0.0299, 0.8992, 0.8581], ["Ta", 0.5034, 0.2465, 0.7154], ["B", 0.1315, 0.5571, 0.7119], ["B", 0.7473, 0.3214, 0.3102], ["O", 0.2448, 0.6216, 0.3204], ["O", 0.3199, 0.0894, 0.4987], ["O", 0.5888, 0.6026, 0.4397], ["O", 0.6562, 0.5794, 0.3364], ["O", 0.4957, 0.82, 0.6618], ["O", 0.5005, 0.8877, 0.4319], ["O", 0.9674, 0.1218, 0.7567], ["Ta", 0.3947, 0.4979, 0.7309], ["O", 0.4083, 0.0501, 0.9008], ["O", 0.2619, 0.6069, 0.7286], ["O", 0.6563, 0.8968, 0.7276], ["O", 0.0981, 0.8638, 0.6426], ["B", 0.9579, 0.2735, 0.566], ["O", 0.5067, 0.0677, 0.8205], ["Ta", 0.4538, 0.8908, 0.6054], ["O", 0.5813, 0.8725, 0.5628], ["O", 0.1694, 0.1907, 0.5859], ["O", 0.1152, 0.5285, 0.6626], ["O", 0.088, 0.8271, 0.4347], ["O", 0.6487, 0.7944, 0.383], ["O", 0.6015, 0.2999, 0.5533], ["Ta", 0.505, 0.7184, 0.4366], ["O", 0.8109, 0.217, 0.6875], ["B", 0.7015, 0.9082, 0.3521], ["O", 0.8715, 0.0049, 0.6677], ["B", 0.186, 0.6445, 0.2806], ["B", 0.2292, 0.1161, 0.4752], ["O", 0.4057, 0.2388, 0.6532], ["Ta", 0.954, 0.8921, 0.6644], ["O", 0.6459, 0.2028, 0.8825], ["O", 0.6675, 0.3125, 0.6786], ["O", 0.4328, 0.1281, 0.2944], ["O", 0.9244, 0.734, 0.3043], ["O", 0.6728, 0.0413, 0.5], ["O", 0.3249, 0.1343, 0.7572], ["O", 0.2438, 0.151, 0.4256], ["B", 0.0968, 0.1677, 0.5415], ["O", 0.8914, 0.9163, 0.8886], ["B", 0.1981, 0.7466, 0.5475], ["B", 0.956, 0.7251, 0.4415], ["B", 0.0105, 0.4361, 0.6343], ["Ta", 0.3287, 0.3221, 0.6168], ["O", 0.9719, 0.8415, 0.7894], ["O", 0.9627, 0.9432, 0.376], ["O", 0.494, 0.4125, 0.7326], ["B", 0.6205, 0.4455, 0.3411], ["B", 0.3213, 0.9868, 0.5242], ["Ta", 0.6272, 0.0773, 0.4234], ["O", 0.0823, 0.3391, 0.24], ["O", 0.1246, 0.115, 0.5012], ["O", 0.6536, 0.8286, 0.4857], ["O", 0.669, 0.221, 0.2766], ["O", 0.263, 0.6855, 0.238], ["Ta", 0.7112, 0.2488, 0.8138], ["B", 0.2802, 0.9873, 0.8811], ["O", 0.866, 0.3327, 0.3248], ["O", 0.602, 0.0821, 0.6136], ["Ta", 0.8105, 0.0723, 0.721], ["O", 0.7532, 0.1321, 0.7841], ["O", 0.4316, 0.4291, 0.5668], ["O", 0.9011, 0.6542, 0.5708], ["O", 0.7177, 0.4161, 0.3264], ["O", 0.3609, 0.8006, 0.7823], ["O", 0.8748, 0.7546, 0.7119], ["O", 0.3289, 0.9293, 0.6404], ["B", 0.0257, 0.7046, 0.3129], ["O", 0.2594, 0.9639, 0.3751], ["O", 0.23, 0.1693, 0.3319], ["O", 0.4408, 0.0075, 0.5438], ["O", 0.0421, 0.3652, 0.6009], ["O", 0.3991, 0.6083, 0.7898], ["O", 0.5113, 0.018, 0.2405], ["Ta", 0.0841, 0.1229, 0.3777], ["B", 0.2301, 0.5753, 0.3683], ["O", 0.0088, 0.1997, 0.332], ["O", 0.1176, 0.5895, 0.8672], ["Ta", 0.647, 0.1606, 0.5502], ["O", 0.0779, 0.6318, 0.5387], ["Ta", 0.3774, 0.1537, 0.3579], ["B", 0.9138, 0.7342, 0.7587], ["O", 0.1055, 0.4765, 0.3853], ["O", 0.6978, 0.0203, 0.3657], ["O", 0.5225, 0.1278, 0.3884], ["B", 0.6381, 0.9104, 0.5168], ["O", 0.2071, 0.8653, 0.5302], ["O", 0.8775, 0.4165, 0.8104], ["O", 0.9179, 0.6478, 0.4837], ["O", 0.9774, 0.7232, 0.8782], ["O", 0.8357, 0.2613, 0.5571], ["O", 0.8457, 0.8056, 0.6066], ["O", 0.7684, 0.8866, 0.3135], ["O", 0.6169, 0.3068, 0.7764], ["O", 0.8865, 0.6084, 0.7728], ["B", 0.2148, 0.8897, 0.6662], ["O", 0.8834, 0.4164, 0.6419], ["B", 0.574, 0.2969, 0.502], ["O", 0.42, 0.6025, 0.4971], ["O", 0.1181, 0.0825, 0.8269], ["H", 0.0922, 0.2882, 0.2669], ["H", 0.2129, 0.6954, 0.2111], ["H", 0.4194, 0.9457, 0.2425], ["H", 0.9927, 0.3238, 0.2459], ["H", 0.8812, 0.9942, 0.8852], ["H", 0.0591, 0.4963, 0.8585], ["H", 0.186, 0.5919, 0.8888], ["H", 0.0205, 0.668, 0.8789]]}, "structure_after_r2scan": {"lattice_angstrom": [[11.46, 0.0, 0.0], [-5.73, 9.924, 0.0], [0.0, 0.0, 26.712]], "sites_fractional": [["Mo", 0.1351, 0.7523, 0.0739], ["Se", 0.8021, 0.4192, 0.0113], ["Se", 0.8019, 0.4186, 0.136], ["Mo", 0.3021, 0.086, 0.0739], ["Se", 0.9693, 0.7528, 0.0116], ["Se", 0.9688, 0.7527, 0.1362], ["Mo", 0.1356, 0.2529, 0.0741], ["Se", 0.8023, 0.9193, 0.0114], ["Se", 0.8022, 0.9194, 0.1359], ["Mo", 0.3025, 0.5861, 0.0742], ["Se", 0.9692, 0.2525, 0.0114], ["Se", 0.9677, 0.2516, 0.1358], ["Mo", 0.4697, 0.9191, 0.0742], ["Se", 0.1358, 0.5859, 0.0116], ["Se", 0.1339, 0.5845, 0.1359], ["Mo", 0.469, 0.4192, 0.074], ["Se", 0.1358, 0.0869, 0.0119], ["Se", 0.1353, 0.0859, 0.1363], ["Mo", 0.6357, 0.7523, 0.0736], ["Se", 0.3024, 0.4195, 0.0119], ["Se", 0.3025, 0.4196, 0.1365], ["Mo", 0.802, 0.0858, 0.0734], ["Se", 0.4687, 0.7524, 0.0118], ["Se", 0.4701, 0.7527, 0.1363], ["Mo", 0.6354, 0.2524, 0.0735], ["Se", 0.3026, 0.9185, 0.0125], ["Se", 0.3024, 0.9193, 0.1363], ["Mo", 0.8026, 0.586, 0.0738], ["Se", 0.4682, 0.2524, 0.0115], ["Se", 0.4693, 0.2525, 0.1361], ["Mo", 0.9691, 0.9194, 0.0738], ["Se", 0.6357, 0.5854, 0.0116], ["Se", 0.636, 0.586, 0.136], ["Mo", 0.9682, 0.4185, 0.0736], ["Se", 0.6349, 0.0852, 0.0114], ["Se", 0.6367, 0.0869, 0.1359], ["O", 0.5422, 0.6479, 0.7047], ["Ta", 0.9654, 0.2757, 0.3739], ["O", 0.6084, 0.1859, 0.478], ["O", 0.1905, 0.9701, 0.9104], ["B", 0.9722, 0.6261, 0.5314], ["Ta", 0.5523, 0.5228, 0.5076], ["B", 0.9414, 0.5198, 0.7735], ["O", 0.3171, 0.4097, 0.6657], ["O", 0.5, 0.057, 0.7252], ["B", 0.5333, 0.099, 0.8705], ["O", 0.088, 0.7058, 0.361], ["O", 0.4929, 0.3128, 0.3565], ["Ta", 0.7994, 0.7229, 0.3496], ["O", 0.2452, 0.3143, 0.7603], ["B", 0.8208, 0.6862, 0.5756], ["B", 0.7936, 0.299, 0.6681], ["O", 0.2273, 0.8599, 0.7207], ["O", 0.9985, 0.1693, 0.5407], ["O", 0.8562, 0.6741, 0.4092], ["B", 0.5748, 0.7784, 0.6976], ["O", 0.1148, 0.0374, 0.6993], ["B", 0.5397, 0.0788, 0.2733], ["O", 0.3445, 0.599, 0.3997], ["O", 0.5322, 0.3533, 0.4827], ["O", 0.263, 0.9307, 0.8353], ["O", 0.8123, 0.2096, 0.417], ["O", 0.7012, 0.6237, 0.5506], ["O", 0.0426, 0.1969, 0.4203], ["B", 0.1457, 0.8185, 0.3908], ["O", 0.0389, 0.5393, 0.7401], ["O", 0.3074, 0.7261, 0.5726], ["Ta", 0.1586, 0.1278, 0.763], ["B", 0.3453, 0.6599, 0.7725], ["O", 0.0741, 0.6275, 0.2794], ["Ta", 0.3614, 0.9482, 0.7714], ["Ta", 0.0457, 0.8891, 0.8605], ["Ta", 0.5128, 0.2316, 0.7157], ["B", 0.1381, 0.5454, 0.7112], ["B", 0.7443, 0.2906, 0.3079], ["O", 0.2631, 0.6232, 0.3223], ["O", 0.3231, 0.0638, 0.496], ["O", 0.5953, 0.5821, 0.4425], ["O", 0.6516, 0.547, 0.3377], ["O", 0.5064, 0.8043, 0.6618], ["O", 0.5031, 0.8638, 0.4342], ["O", 0.9758, 0.104, 0.7576], ["Ta", 0.4004, 0.4808, 0.7312], ["O", 0.4265, 0.0545, 0.9018], ["O", 0.265, 0.5888, 0.7305], ["O", 0.6685, 0.8812, 0.7271], ["O", 0.1057, 0.8461, 0.6456], ["B", 0.963, 0.2487, 0.567], ["O", 0.5218, 0.0586, 0.8215], ["Ta", 0.4603, 0.8739, 0.6059], ["O", 0.5922, 0.8642, 0.5628], ["O", 0.173, 0.1642, 0.5868], ["O", 0.1246, 0.5056, 0.6628], ["O", 0.0862, 0.8047, 0.4369], ["O", 0.6454, 0.7658, 0.3841], ["O", 0.6159, 0.2846, 0.5521], ["Ta", 0.5065, 0.6958, 0.4382], ["O", 0.8205, 0.2028, 0.6871], ["B", 0.697, 0.8778, 0.3519], ["O", 0.8854, 0.9991, 0.6668], ["B", 0.2036, 0.6449, 0.2821], ["B", 0.2319, 0.0917, 0.4732], ["O", 0.4129, 0.2186, 0.6538], ["Ta", 0.966, 0.8841, 0.664], ["O", 0.6634, 0.2002, 0.8817], ["O", 0.6771, 0.2983, 0.6786], ["O", 0.4329, 0.0874, 0.2938], ["O", 0.9216, 0.7018, 0.3073], ["O", 0.6818, 0.0244, 0.4978], ["O", 0.3361, 0.1205, 0.758], ["O", 0.242, 0.1221, 0.4235], ["B", 0.1029, 0.1442, 0.542], ["O", 0.8988, 0.887, 0.8907], ["B", 0.2034, 0.7258, 0.5483], ["B", 0.9546, 0.7012, 0.4433], ["B", 0.0192, 0.4164, 0.634], ["Ta", 0.3312, 0.2985, 0.6181], ["O", 0.9968, 0.8414, 0.7893], ["O", 0.9575, 0.9156, 0.3755], ["O", 0.5012, 0.397, 0.7327], ["B", 0.6145, 0.4119, 0.3392], ["B", 0.3255, 0.9643, 0.5231], ["Ta", 0.6312, 0.0547, 0.4224], ["O", 0.0891, 0.3917, 0.2502], ["O", 0.1324, 0.0965, 0.5007], ["O", 0.6592, 0.8081, 0.4868], ["O", 0.669, 0.183, 0.2773], ["O", 0.2876, 0.7076, 0.2423], ["Ta", 0.7258, 0.2413, 0.8131], ["B", 0.2973, 0.9866, 0.8836], ["O", 0.8676, 0.3122, 0.3229], ["O", 0.6032, 0.0662, 0.6141], ["Ta", 0.8205, 0.0587, 0.7211], ["O", 0.7649, 0.1228, 0.783], ["O", 0.4352, 0.4043, 0.5683], ["O", 0.9115, 0.6417, 0.5725], ["O", 0.7102, 0.3838, 0.322], ["O", 0.37, 0.786, 0.7832], ["O", 0.8839, 0.7548, 0.7139], ["O", 0.3356, 0.909, 0.6422], ["B", 0.0265, 0.6774, 0.3154], ["O", 0.257, 0.9299, 0.375], ["O", 0.225, 0.1305, 0.3289], ["O", 0.4451, 0.9868, 0.5434], ["O", 0.0488, 0.3431, 0.6008], ["O", 0.4053, 0.5915, 0.7901], ["O", 0.5212, 0.9679, 0.2487], ["Ta", 0.082, 0.0939, 0.375], ["B", 0.2383, 0.5589, 0.3672], ["O", 0.0059, 0.171, 0.3291], ["O", 0.141, 0.574, 0.86], ["Ta", 0.6518, 0.1388, 0.5495], ["O", 0.0828, 0.6106, 0.54], ["Ta", 0.3737, 0.118, 0.355], ["B", 0.9268, 0.7328, 0.7599], ["O", 0.113, 0.4528, 0.3795], ["O", 0.6926, 0.99, 0.3649], ["O", 0.5202, 0.0996, 0.3888], ["B", 0.6465, 0.8947, 0.516], ["O", 0.2111, 0.8435, 0.5306], ["O", 0.8908, 0.4105, 0.8058], ["O", 0.9192, 0.6232, 0.4854], ["O", 0.0112, 0.7151, 0.8746], ["O", 0.8397, 0.2346, 0.5587], ["O", 0.8557, 0.7942, 0.6067], ["O", 0.7621, 0.8532, 0.3138], ["O", 0.6265, 0.2946, 0.7763], ["O", 0.8911, 0.6045, 0.7742], ["B", 0.223, 0.8732, 0.6688], ["O", 0.8933, 0.4007, 0.6411], ["B", 0.5815, 0.2781, 0.5012], ["O", 0.4259, 0.5816, 0.4993], ["O", 0.1333, 0.0732, 0.8295], ["H", 0.0924, 0.3118, 0.2591], ["H", 0.2367, 0.7057, 0.2132], ["H", 0.4313, 0.8896, 0.2488], ["H", 0.0008, 0.3711, 0.2613], ["H", 0.8737, 0.9359, 0.9134], ["H", 0.072, 0.4812, 0.8553], ["H", 0.1925, 0.5747, 0.8887], ["H", 0.0557, 0.6614, 0.8708]]}, "definitions": "The barrier for holes is the channel's valence edge less the insulator's, and that for electrons is the insulator's conduction edge less the channel's. By our own rule, the glass's valence edge passes over one filled level for every 20 anions, which in oxides usually puts it 0.2 to 0.7 eV under the highest, and with nitrogen can put it further. Its conduction edge passes over up to as many empty levels that are spread over fewer than ten atoms.", "run_times": ["r²SCAN and HSE06 on the channel in our DFT code, 2 runs (3 to 12 atoms): 10 to 58 s each on 16 vCPUs (AMD EPYC).", "melt, quench and vibrations of the glass with PET-MAD, 6 runs (116 atoms): 1,143 to 2,749 s each on 4 vCPUs (AMD EPYC, Intel Xeon).", "r²SCAN relaxation of the glass in our DFT code, 6 runs (116 atoms): 215 to 746 s each on 16 vCPUs (AMD EPYC, Intel Xeon).", "levels of the glass in our DFT code, once with HSE06 and twice with dielectric-dependent PBE0, 6 runs (116 atoms): 225 to 488 s each on 16 vCPUs (AMD EPYC, Intel Xeon).", "melt and quench of the film with PET-MAD, 16 runs (145 atoms): 2,550 to 3,404 s each on 4 vCPUs (AMD EPYC).", "relaxation of the sheet on the film with PET-MAD and D3, 16 runs (181 atoms): 403 to 692 s each on 4 vCPUs (AMD EPYC).", "r²SCAN+rVV10 relaxation of the stack in our DFT code, 16 runs (181 atoms): 81 to 337 s each on 16 vCPUs (AMD EPYC, Intel Xeon)."]}